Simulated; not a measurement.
{"property": "formation energy and charge levels of a defect in a 2D semiconductor or insulator", "host": "monolayer MoS₂ (2H) under 2% biaxial compression", "formula": "MoS2", "defect": "an adatom of Pd", "symbol": "Pd_ad", "series": ["Adatoms on monolayer MoS₂ under 2% biaxial compression, with what is put in changing", "Pd_ad in monolayer MoS₂, with the biaxial strain changing"], "method": "Plane-wave PAW DFT in our DFT code, on a free-standing monolayer that repeats only in its plane, with no symmetry and no vibrations. r²SCAN+rVV10 made 89 rough relaxations in a cell of 48 sites at one k-point, from different sites, remade bonds, random moves and net spins, and from the lowest neutral shapes among 120 relaxations in a learned potential. The search had no starts from the learned potential PET-MAD. In 3,051 other cases its starts gave a neutral form over 0.1 eV (4% of a typical gap) below the other first starts' in 1.0%, and such a form of another defect in 2.4%. That test covered only neutral states. r²SCAN+rVV10 relaxed the lowest few at each charge in the main cell of 108 sites at Γ, and HSE06, which has no dispersion here, relaxed the lowest few of those, and each charge's shape at the next. r²SCAN+rVV10 also tried HSE06's lowest. rev-vdW-DF2 relaxed only r²SCAN+rVV10's lowest, or failing that HSE06's. Each of these three functionals has its own lattice, which is strained and held. Forces were brought under 0.025 eV/Å. The charges from −2 to +2 were tried. The screened hybrid is a single point on HSE06's structure. It is r²SCAN with a share of exact exchange that follows the sheet's calculated screening, from 6% at short range to 100% at long range. Spin–orbit coupling is only in the values that name it, which are single points with any moment along the normal. Each listed charge's lowest state in the main cell was tested by our DFT code's search for lower electronic states. A charged cell is corrected to a lone defect by our own form of the dielectric-slab correction (after Komsa and others, Phys. Rev. X 4, 031044), with r²SCAN+rVV10's static polarisabilities and the far atoms' potentials.", "lab_check_and_known_error": "This kind missed its lab check for levels, sites and ionisation energies, and passed it for the type of doping. The levels were measured by tunnelling in Mo and W dichalcogenides on substrates, while these sheets are free, and are themselves uncertain by 0.1 to 0.35 eV. With spin–orbit shifts added, HSE06's one-electron levels missed 21 measured depths by 0.30 eV on average (14% of the gap, against a mark of 10%), mostly by being shallower, and ordered 87% of clearly different pairs rightly. Its charge transition levels missed 12 by 0.29 eV (15%), the screened hybrid's by 0.27 (14%), and both ordered only 55% rightly. HSE06 had the measured type of doping in 24 of 26 cases, and the site, shape or spin in 10 of 14, some of them measured on thicker crystals, and two hosts' ionisation energies missed by 3% on average. Before doubtful measurements were set aside those were 25 of 29, 10 of 15 and, for three hosts, 6%. No formation energy was checked against a measurement. In r²SCAN+rVV10, and mostly in Mo and W dichalcogenides, a cell about twice as large moved formation energies and levels by 0.02 eV on average (under 1% of the mean energy or gap), though a shallow carrier's can move by 0.2. In that functional VASP repeated 49 formation energies to 0.02 eV on average (0.7% of their mean size), and 99 levels to under 0.01 eV (0.3% of the gap). In 59 cases from across this kind, a search with three times the starts found an HSE06 state that was over 0.1 eV lower (4% of a typical gap) at 10 of 195 charges, by up to 0.85 eV, though at none in a Mo or W dichalcogenide.", "definitions": "A defect counts as named while its guests stay near their sites and no other atom leaves its own by most of a bond. Other defects of the same atoms, such as swaps, weren't searched in full. Charge transition levels are thermodynamic, between the lowest shapes and spins found at each charge, and include the weakly screened energy of charging a sheet in vacuum. Of the band gaps, only the screened hybrid's and G₀W₀'s have that energy too, so a level just beyond another method's edge (a negative depth) can be inside a free sheet's gap. The screened hybrid's depths can be a few tenths of an eV too large, as its gap is mostly wider than G₀W₀'s and lacks spin–orbit coupling. A substrate or a dielectric would narrow the gap, and make donors and acceptors shallower. A carrier spreads over the cell if its mean weight on the outer half of the atoms is over 60% of that on all. A charge that is only such a carrier isn't counted, and a method that doesn't hold a charge has no value for its levels. A defect that is positive at mid-gap acts as a donor, and one that is negative as an acceptor, while a neutral one may still be a deep trap. There two charges are given where a level lies within 0.1 eV, and a neutral defect's spread carrier counts as given up. The screening length is 2π times the in-plane polarisability. One-electron levels are Kohn–Sham eigenvalues above that method's valence band, aligned by the far atoms with no charge correction. They're among the ten bands on either side of the last filled one, less those that spread over the cell. Without spin or spin–orbit coupling each holds two electrons. HSE06's solid reservoirs have r²SCAN+rVV10's cells, which are scaled to its own minimum unless they hold layers, chains or molecules. In a limit that is rich in one of the host's elements, the monolayer sets the other's, and no further compound is considered. A method in which the monolayer is unstable against its elements has no such limits. Heights count from the bent sheet, and nearest atoms are in Å from the defect's middle, with z along the normal. Moments are Hirshfeld's. A small v is a vacancy.", "notes": ["HSE06 suits metals poorly, so its formation energies that rest on metallic Pd are less sure, though the levels don't rest on that. In HSE06, r²SCAN+rVV10 and rev-vdW-DF2 that metal has a cohesion of about 3.0, 4.4 and 4.0 eV an atom.", "Pd_ad(+1) is counted, in r²SCAN+rVV10 and the runs that start from it, with another shape. There: One Pd lies 1.47 Å beyond the sheet's outer plane of atoms, in line with a site of Mo along the normal, with 3 S at 2.33 (×2) and 2.43 Å and 1 Mo at 3.01 Å.", "Pd_ad(-1) is counted, in r²SCAN+rVV10 and the runs that start from it, with another shape. There: One Pd lies 1.62 Å beyond the sheet's outer plane of atoms, in a hollow, with 3 S at 2.39 Å.", "In HSE06 the level to the charge +2 lies well inside the valence band, and isn't listed.", "At the charge -2, HSE06 didn't hold a further electron at the defect.", "In HSE06 the charge +1 is stable over less than 0.15 eV, which is within the method's error.", "In the screened hybrid the charge -1 is stable over less than 0.15 eV, which is within the method's error."], "host_values": {"lattice_constants_Å": {"HSE06": [3.087], "r²SCAN+rVV10": [3.109], "rev-vdW-DF2": [3.107]}, "bonds_in_HSE06_Å": {"Mo–S": [2.37]}, "band_gap_eV": {"HSE06": 2.5, "screened hybrid": 3.01, "r²SCAN+rVV10": 2.03, "rev-vdW-DF2": 1.81, "r²SCAN+rVV10 with spin–orbit coupling": 1.92}, "valence_band_from_the_vacuum_eV": {"HSE06": -6.28, "screened hybrid": -6.58, "r²SCAN+rVV10": -6.1, "rev-vdW-DF2": -6.07, "r²SCAN+rVV10 with spin–orbit coupling": -6.03}, "static_screening_length_in_r²SCAN+rVV10_Å": 41.1, "formation_energy_eV_per_formula_unit": {"HSE06": -2.88, "r²SCAN+rVV10": -2.73, "rev-vdW-DF2": -2.64}}, "formation_energy_when_neutral_eV": {"from fcc Pd": {"HSE06": 1.45, "r²SCAN+rVV10": 1.9, "rev-vdW-DF2": 1.8}}, "energy_released_as_the_free_neutral_atom_joins_the_sheet_eV": {"HSE06": 1.5, "r²SCAN+rVV10": 2.52, "rev-vdW-DF2": 2.22}, "charge_with_the_Fermi_level_at_mid_gap": {"HSE06": "0", "screened hybrid": "0", "r²SCAN+rVV10": "0", "rev-vdW-DF2": "0"}, "charges_stable_within_the_gap": {"HSE06": [1, 0], "screened hybrid": [1, 0, -1]}, "charge_transition_levels": [{"transition": "(+1/0)", "caution": "Some of these results are doubtful; see the notes after them.", "from_the_vacuum_eV": {"HSE06": -6.18, "screened hybrid": -6.35, "r²SCAN+rVV10": -6.34, "rev-vdW-DF2": -6.35, "r²SCAN+rVV10 with spin–orbit coupling": -6.33}, "above_the_valence_band_eV": {"HSE06": 0.1, "screened hybrid": 0.22, "r²SCAN+rVV10": -0.24, "rev-vdW-DF2": -0.28, "r²SCAN+rVV10 with spin–orbit coupling": -0.3}, "below_the_conduction_band_eV": {"HSE06": 2.4, "screened hybrid": 2.79, "r²SCAN+rVV10": 2.27, "rev-vdW-DF2": 2.09, "r²SCAN+rVV10 with spin–orbit coupling": 2.22}, "notes_on_the_results": {"caution": ["At the charge +1, r²SCAN+rVV10 has another shape or spin than HSE06, and rev-vdW-DF2 starts from that."]}}, {"transition": "(0/-1)", "caution": "Some of these results are doubtful; see the notes after them.", "from_the_vacuum_eV": {"HSE06": -3.55, "screened hybrid": -3.66, "r²SCAN+rVV10": -3.57, "rev-vdW-DF2": -3.77, "r²SCAN+rVV10 with spin–orbit coupling": -3.57}, "above_the_valence_band_eV": {"HSE06": 2.74, "screened hybrid": 2.92, "r²SCAN+rVV10": 2.54, "rev-vdW-DF2": 2.3, "r²SCAN+rVV10 with spin–orbit coupling": 2.46}, "below_the_conduction_band_eV": {"HSE06": -0.24, "screened hybrid": 0.09, "r²SCAN+rVV10": -0.51, "rev-vdW-DF2": -0.49, "r²SCAN+rVV10 with spin–orbit coupling": -0.54}, "notes_on_the_results": {"caution": ["At the charge -1, r²SCAN+rVV10 has another shape or spin than HSE06, and rev-vdW-DF2 starts from that. At the charge -1 the carrier is lower when spread over the cell in r²SCAN+rVV10, where a higher state that holds it is counted."]}}], "agreement_of_the_methods": "HSE06, r²SCAN+rVV10 and rev-vdW-DF2 agree on the sign of the formation energy from the elements, and span 0.45 eV, or 24% of the largest. HSE06, screened hybrid, r²SCAN+rVV10 and rev-vdW-DF2 agree on its charge at mid-gap. From the vacuum, the 4 functionals' (+1/0) levels span 0.17 eV, or 7% of HSE06's gap. From the vacuum, the 4 functionals' (0/-1) levels span 0.22 eV, or 9% of HSE06's gap.", "states": [{"charge": 1, "method": "HSE06", "net_spin_μB": 1, "structure": "One Pd lies 1.83 Å beyond the sheet's outer plane of atoms, bridging two atoms, with 2 S at 2.39 Å and 1 Mo at 3.50 Å.", "largest_moments_μB": ["Pd 0.70", "S 0.06", "S 0.06"], "Bader_charges_e": ["Pd +0.49"], "one_electron_levels_in_the_gap_eV": {"HSE06": ["2.09: up, empty, 39% on Mo, 37% on S, 24% on Pd", "0.81: down, empty, 62% on Pd, 22% on S, 17% on Mo", "2.15: down, empty, 43% on Mo, 40% on S, 17% on Pd"], "r²SCAN+rVV10 with spin–orbit coupling": ["0.07: empty", "1.72: empty", "1.76: empty"]}, "charge_correction_eV": 0.95, "nearest_atoms": ["Pd 0.00 0.00 3.40", "S 1.52 -0.20 1.57", "S -1.52 -0.20 1.57", "S 0.00 2.51 1.56", "S 0.00 -2.88 1.58", "Mo 0.00 0.72 -0.02"]}, {"charge": 0, "method": "HSE06", "net_spin_μB": 0, "structure": "One Pd lies 1.39 Å beyond the sheet's outer plane of atoms, in line with a site of Mo along the normal, with 3 S at 2.33 Å and 1 Mo at 2.89 Å.", "Bader_charges_e": ["Pd +0.16"], "one_electron_levels_in_the_gap_eV": {"HSE06": ["0.10 (×2): filled, 45% on Mo, 28% on Pd, 27% on S"], "r²SCAN+rVV10 with spin–orbit coupling": ["0.01 (×2): filled", "0.07 (×2): filled", "0.11 (×2): filled"]}, "nearest_atoms": ["Pd 0.00 0.00 3.02", "S 0.00 1.89 1.67", "S -1.64 -0.95 1.67", "S 1.64 -0.95 1.67", "Mo 0.00 0.00 0.13"]}, {"charge": -1, "method": "HSE06", "net_spin_μB": 1, "structure": "One Pd lies 1.48 Å beyond the sheet's outer plane of atoms, in line with a site of Mo along the normal, with 3 S at 2.34 Å and 1 Mo at 3.00 Å.", "largest_moments_μB": ["Mo 0.24", "Pd 0.11"], "Bader_charges_e": ["Pd +0.07"], "one_electron_levels_in_the_gap_eV": {"HSE06": ["0.28 (×2): up, filled, 44% on Pd, 29% on Mo, 27% on S", "2.22: up, filled, 49% on Mo, 41% on S, 10% on Pd", "0.16: down, filled, 36% on Pd, 34% on Mo, 30% on S", "0.32 (×2): down, filled, 44% on Pd, 29% on Mo, 27% on S"], "r²SCAN+rVV10 with spin–orbit coupling": ["0.41 (×3): filled", "0.44: filled", "1.72: filled"]}, "charge_correction_eV": 0.77, "nearest_atoms": ["Pd 0.00 0.00 3.09", "S 0.00 1.86 1.66", "S 1.61 -0.93 1.66", "S -1.61 -0.93 1.66", "Mo 0.00 0.00 0.09"], "next_states_found": [{"higher_by_eV": {"HSE06": 0.12}, "net_spin_μB": 1, "structure": "One Pd lies 1.73 Å beyond the sheet's outer plane of atoms, in a hollow, with 3 S at 2.44 (×2) and 2.45 Å."}]}], "lowest_neutral_shapes_of_the_search": [{"method": "r²SCAN+rVV10, roughly, in the small cell", "above_the_lowest_eV": 0.0, "net_spin_μB": 0, "structure": "One Pd lies 1.34 Å beyond the sheet's outer plane of atoms, in line with a site of Mo along the normal, with 3 S at 2.31 Å and 1 Mo at 2.86 Å."}, {"method": "r²SCAN+rVV10, roughly, in the small cell", "above_the_lowest_eV": 0.31, "net_spin_μB": 0, "structure": "One Pd lies 1.59 Å beyond the sheet's outer plane of atoms, in a hollow, with 3 S at 2.39 Å."}, {"method": "r²SCAN+rVV10, roughly, in the small cell", "above_the_lowest_eV": 0.52, "net_spin_μB": 0, "structure": "One Pd lies 2.13 Å beyond the sheet's outer plane of atoms, in line with a site of S along the normal, with 1 S at 2.14 Å."}], "run_times": ["r²SCAN+rVV10 single point in our DFT code (48 atoms): 12 s on 4 vCPUs (AMD EPYC).", "r²SCAN+rVV10 rough relaxations of the search, up to eight in turn, in our DFT code, 17 runs (49 atoms): 86 to 1,992 s each on 4 vCPUs (AMD EPYC 9755).", "relaxations with a learned potential, and not DFT (49 atoms): 8 s on one shared H100.", "r²SCAN+rVV10 single point in our DFT code, 5 runs (108 to 109 atoms): 25 to 132 s each on 16 vCPUs (AMD EPYC, AMD EPYC 9755).", "r²SCAN+rVV10 relaxation in our DFT code, 13 runs (109 atoms): 60 to 271 s each on 16 vCPUs (AMD EPYC 9755, Intel Xeon 6975P-C, Intel Xeon Platinum 8488C).", "HSE06 single point in our DFT code (108 atoms): 11 s on one H200.", "HSE06 relaxation in our DFT code, 12 runs (109 atoms): 14 to 34 s each on one H100.", "HSE06 search for a lower electronic state in our DFT code, 4 runs (109 atoms): 28 to 88 s each on one H100.", "screened hybrid single point in our DFT code (108 atoms): 22 s on one H200.", "screened hybrid single point with a search for a lower electronic state in our DFT code, 4 runs (109 atoms): 30 to 94 s each on one H100.", "rev-vdW-DF2 single point in our DFT code (108 atoms): 20 s on 16 vCPUs (AMD EPYC).", "rev-vdW-DF2 relaxation with a search for a lower electronic state in our DFT code, 4 runs (109 atoms): 109 to 283 s each on 16 vCPUs (AMD EPYC 9755).", "r²SCAN+rVV10 search for a lower electronic state in our DFT code, 3 runs (109 atoms): 321 to 369 s each on 16 vCPUs (AMD EPYC 9755, Intel Xeon 6975P-C).", "r²SCAN+rVV10 spin–orbit single point in our DFT code (108 atoms): 13 s on one H200.", "r²SCAN+rVV10 spin–orbit single point with a search for a lower electronic state in our DFT code, 3 runs (109 atoms): 16 to 31 s each on one H100."]}